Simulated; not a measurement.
{"material": "TiAl on ZnTe(110)", "family": "semiconductors under one contact", "design": {"semiconductor": "ZnTe", "face": "(110)", "contact": "TiAl"}, "name": "TiAl on ZnTe(110)", "semiconductor": "ZnTe", "semiconductor_face": "(110)", "contact": "TiAl", "contact_structure": "L1₀", "contact_space_group": "P4/mmm", "spin": "none, so any magnetic order is left out", "terminating_element": null, "segregated_element": null, "method": "Periodic cells of alternating semiconductor and contact, each with two interfaces and its own orientation of the contact, which takes the strain. The learned potential PET-MAD chose each cell's endings and arrangement. Our DFT code then relaxed all but the semiconductor's middle in r²SCAN (PAW, 480 eV). A barrier joins r²SCAN's Fermi level to the bulk's HSE06 band edges through the electrostatic potential in that middle, with spin–orbit coupling in the valence edge. It and the interface energy are means of the cell's two interfaces. The interface energy is against the bulk semiconductor and the strained contact, whose strain energy is the learned potential's, at the chemical potentials given, which are in the middle of any range that is left free, and against the pure element for any added atoms. That with no reservoir has each cell at the potentials that favour it least, of those that the two crystals allow. A relaxation has settled once its forces are under 0.12 eV/Å and the next step promises under 0.03 eV, or once they are under 0.35 eV/Å and two steps have gained under 0.03 eV.", "check_against_measurements": {"summary": "The calculated electron barriers were compared with 84 published values, for cleanly laid metals and a few silicides on 16 semiconductors, and their difference between two semiconductors under one contact was 0.42 eV off (root mean square), or 0.38 eV without two partly finished cases. Diamond, SiC, GaN and ZnO were then set aside, as their barriers had been 0.6 to 1.2 eV off in separate checks of changing the contact, and on the other eleven it was 0.30 eV off, against 0.58 eV for predicting none, with barriers that were 0.16 eV too low on average, and nearly 0.4 eV on ZnS, ZnTe and CdTe. The difference between two contacts on one III–V crystal was worse than predicting none, and so was that between two nitrides or other such compounds on Si or Ge. On Ge, counting a later comparison, six of the seven contacts that were calculated under 0.35 eV measure 0.49 to 0.60. The ordered alloys, InAs, GaSb, AlSb, AlP, BP, BAs, BeTe, CdSe, the polar faces of CdS, compound contacts on any of these but Si and Ge, hole barriers, interface energies and the effect of changing the face are unchecked.", "properties": {"electron barrier": {"bar": "missed, with an error in a change of 0.42 eV, against a bar of 0.40 and 1.50 for predicting no change, once two partly finished cases are counted", "least_change_taken_as_resolved": "0.45 eV"}}, "failed": {"a barrier's change between two contacts on one III–V crystal": "an error in a change of 0.22 eV, against a bar of 0.40 and 0.17 for predicting no change", "a barrier's change between two nitrides or other such compounds on Si or Ge": "an error in a change of 0.36 eV, against a bar of 0.40 and 0.26 for predicting no change"}}, "notes": ["every interface is clean and at 0 K; the search lets the outer 3 to 4 Å of each crystal mix, which for a reactive metal can take up most or all of the contact, as that may be only 11 Å thick", "the search is short and can miss the lowest arrangement, and the barriers have no image lowering or band bending", "the k-mesh is shifted to leave out the zone's centre, so states at a band's very edge aren't sampled; a negative barrier means that the Fermi level lies in the band, and its size is rough", "VASP supplied the band edges' small steps from the k-mesh to the true extrema, and the spin–orbit shift"], "caution": "Some of these results are doubtful; see the notes after them.", "electron_barrier_eV": 1.1, "hole_barrier_eV": 0.86, "hse06_band_gap_eV": 1.96, "interface_energy_J_per_m2": 0.85, "interface_energy_with_no_reservoir_J_per_m2": 1.45, "values_are": "means over the cells", "cells_without_a_result": 0, "barrier_standard_error_eV": 0.15, "barrier_standard_error_is": "from these cells' scatter", "chemical_potentials_against_the_elements_eV": {"Zn": -0.57, "Te": -0.57, "Ti": -0.45, "Al": -0.45}, "cells": [{"contact_face": "(201)", "contact_strains_percent": [2.5, -4.4], "area_angstrom2": 52.9, "formula": "Al21Te27Ti24Zn22", "electron_barrier_eV": 0.8, "hole_barrier_eV": 1.16, "interface_energy_J_per_m2": 0.71, "k_mesh": [4, 4, 1], "largest_force_eV_per_angstrom": 0.084, "relaxation_settled": true, "thickest_mixed_layer_angstrom": 0.0, "contact_atoms": 45, "contact_atoms_over_3.6_angstrom_from_the_semiconductors": 29, "structure_from_the_learned_potential": {"lattice_angstrom": [[4.324, 6.115, 0.0], [-4.324, 6.115, 0.0], [-1.979, 2.392, 41.609]], "species": ["Al", "Al", "Al", "Ti", "Ti", "Ti", "Al", "Al", "Al", "Ti", "Ti", "Ti", "Te", "Te", "Te", "Te", "Te", "Zn", "Zn", "Zn", "Zn", "Te", "Te", "Te", "Te", "Zn", "Zn", "Te", "Te", "Zn", "Zn", "Te", "Te", "Zn", "Zn", "Te", "Te", "Zn", "Zn", "Te", "Te", "Zn", "Zn", "Te", "Te", "Zn", "Zn", "Te", "Te", "Zn", "Zn", "Te", "Te", "Zn", "Zn", "Zn", "Zn", "Te", "Te", "Te", "Te", "Ti", "Ti", "Ti", "Al", "Al", "Al", "Ti", "Ti", "Ti", "Al", "Al", "Al", "Ti", "Ti", "Ti", "Al", "Al", "Al", "Ti", "Ti", "Ti", "Al", "Al", "Al", "Ti", "Ti", "Ti", "Al", "Al", "Al", "Ti", "Ti", "Ti"], "cartesian_positions_angstrom": [[2.563, 4.202, -18.973], [-1.765, 6.228, -18.969], [2.53, 8.275, -18.946], [0.846, 2.16, -18.075], [0.827, 6.206, -17.999], [0.817, 10.332, -17.978], [-0.929, 8.266, -17.359], [3.388, 6.269, -17.276], [-0.938, 4.172, -17.275], [1.822, 4.146, -16.248], [-2.531, 6.283, -16.236], [1.618, 8.274, -16.165], [0.014, 2.179, -15.277], [0.08, 6.082, -15.153], [0.089, 10.444, -15.11], [2.152, 7.772, -12.052], [-2.158, 7.784, -12.05], [0.002, 0.415, -11.403], [-0.009, 6.528, -11.382], [2.161, 9.158, -9.788], [-2.158, 9.149, -9.78], [-0.002, 10.693, -9.709], [0.001, 4.571, -9.701], [2.163, 7.655, -7.589], [-2.162, 7.652, -7.582], [0.001, 12.235, -7.538], [0.002, 6.121, -7.537], [0.0, 10.701, -5.405], [0.0, 4.586, -5.405], [2.162, 3.057, -5.405], [-2.162, 3.057, -5.405], [-2.162, 7.643, -3.243], [2.162, 7.643, -3.243], [-4.324, 6.115, -3.243], [0.0, 6.115, -3.243], [0.0, 10.701, -1.081], [0.0, 4.586, -1.081], [-2.162, 9.172, -1.081], [-2.162, 3.057, -1.081], [-2.162, 7.643, 1.081], [2.162, 7.643, 1.081], [-4.324, 6.115, 1.081], [0.0, 6.115, 1.081], [0.0, 10.701, 3.243], [0.0, 4.586, 3.243], [-2.162, 9.172, 3.243], [-2.162, 3.057, 3.243], [-2.162, 7.643, 5.405], [2.162, 7.643, 5.405], [-4.324, 6.115, 5.405], [0.0, 6.115, 5.405], [0.026, 10.644, 7.482], [-0.031, 4.558, 7.563], [2.152, 3.071, 7.561], [2.167, 9.077, 7.636], [0.085, 0.171, 9.401], [-0.063, 6.27, 9.538], [2.189, 7.595, 9.886], [-2.166, 7.789, 9.89], [0.293, 10.501, 11.28], [-0.262, 4.522, 11.728], [2.149, 8.722, 12.613], [-2.227, 6.491, 12.627], [2.339, 4.529, 12.846], [0.556, 6.67, 13.631], [0.552, 2.423, 13.673], [0.559, 10.68, 13.922], [-1.152, 4.564, 14.522], [3.11, 6.64, 14.554], [-1.206, 8.557, 14.555], [1.41, 8.64, 15.446], [-2.919, 6.58, 15.458], [1.417, 4.548, 15.446], [-0.318, 2.517, 16.378], [-0.312, 6.584, 16.368], [-0.367, 10.662, 16.424], [2.278, 6.604, 17.257], [-2.053, 4.552, 17.234], [-2.047, 8.61, 17.255], [0.562, 4.549, 18.152], [0.553, 8.626, 18.17], [-3.774, 6.585, 18.175], [-1.17, 2.518, 19.052], [-1.17, 6.583, 19.049], [3.149, 4.549, 19.066], [1.428, 6.594, 19.94], [-2.899, 4.549, 19.946], [1.427, 2.502, 19.942], [-0.291, 4.55, 20.838], [-0.298, 8.626, 20.87], [4.025, 6.589, 20.877], [2.311, 8.633, 21.731], [-2.011, 6.58, 21.73], [2.311, 4.547, 21.711]]}, "structure_relaxed_in_r2scan": {"lattice_angstrom": [[4.324, 6.115, 0.0], [-4.324, 6.115, 0.0], [-1.957, 2.382, 41.69]], "species": ["Al", "Al", "Al", "Ti", "Ti", "Ti", "Al", "Al", "Al", "Ti", "Ti", "Ti", "Te", "Te", "Te", "Te", "Te", "Zn", "Zn", "Zn", "Zn", "Te", "Te", "Te", "Te", "Zn", "Zn", "Te", "Te", "Zn", "Zn", "Te", "Te", "Zn", "Zn", "Te", "Te", "Zn", "Zn", "Te", "Te", "Zn", "Zn", "Te", "Te", "Zn", "Zn", "Te", "Te", "Zn", "Zn", "Te", "Te", "Zn", "Zn", "Zn", "Zn", "Te", "Te", "Te", "Te", "Ti", "Ti", "Ti", "Al", "Al", "Al", "Ti", "Ti", "Ti", "Al", "Al", "Al", "Ti", "Ti", "Ti", "Al", "Al", "Al", "Ti", "Ti", "Ti", "Al", "Al", "Al", "Ti", "Ti", "Ti", "Al", "Al", "Al", "Ti", "Ti", "Ti"], "cartesian_positions_angstrom": [[2.549, 4.201, -19.016], [-1.777, 6.23, -19.014], [2.54, 8.275, -19.01], [0.822, 2.164, -18.119], [0.807, 6.231, -18.087], [0.797, 10.313, -18.068], [-0.942, 8.269, -17.338], [3.384, 6.257, -17.325], [-0.941, 4.183, -17.326], [1.762, 4.195, -16.331], [-2.581, 6.237, -16.328], [1.701, 8.276, -16.289], [0.041, 2.172, -15.309], [0.038, 6.19, -15.251], [0.043, 10.34, -15.21], [2.168, 7.771, -12.022], [-2.135, 7.779, -12.018], [0.019, 0.427, -11.359], [0.014, 6.525, -11.342], [2.171, 9.14, -9.784], [-2.146, 9.14, -9.78], [0.012, 10.685, -9.687], [0.012, 4.559, -9.676], [2.166, 7.657, -7.573], [-2.156, 7.656, -7.571], [0.005, 12.236, -7.54], [0.005, 6.121, -7.538], [0.0, 10.701, -5.405], [0.0, 4.586, -5.405], [2.162, 3.057, -5.405], [-2.162, 3.057, -5.405], [-2.162, 7.643, -3.243], [2.162, 7.643, -3.243], [-4.324, 6.115, -3.243], [0.0, 6.115, -3.243], [0.0, 10.701, -1.081], [0.0, 4.586, -1.081], [-2.162, 9.172, -1.081], [-2.162, 3.057, -1.081], [-2.162, 7.643, 1.081], [2.162, 7.643, 1.081], [-4.324, 6.115, 1.081], [0.0, 6.115, 1.081], [0.0, 10.701, 3.243], [0.0, 4.586, 3.243], [-2.162, 9.172, 3.243], [-2.162, 3.057, 3.243], [-2.162, 7.643, 5.405], [2.162, 7.643, 5.405], [-4.324, 6.115, 5.405], [0.0, 6.115, 5.405], [0.025, 10.663, 7.469], [-0.026, 4.57, 7.554], [2.158, 3.083, 7.567], [2.165, 9.091, 7.65], [0.078, 0.193, 9.4], [-0.063, 6.296, 9.531], [2.186, 7.616, 9.859], [-2.168, 7.8, 9.847], [0.253, 10.522, 11.272], [-0.286, 4.532, 11.738], [2.113, 8.72, 12.644], [-2.24, 6.494, 12.674], [2.324, 4.489, 12.852], [0.539, 6.651, 13.626], [0.524, 2.414, 13.679], [0.528, 10.664, 13.912], [-1.185, 4.552, 14.527], [3.099, 6.63, 14.558], [-1.217, 8.545, 14.565], [1.408, 8.631, 15.458], [-2.926, 6.563, 15.469], [1.405, 4.532, 15.457], [-0.301, 2.5, 16.373], [-0.291, 6.579, 16.358], [-0.343, 10.651, 16.426], [2.28, 6.595, 17.27], [-2.044, 4.542, 17.249], [-2.046, 8.597, 17.274], [0.559, 4.54, 18.18], [0.548, 8.62, 18.183], [-3.779, 6.574, 18.19], [-1.157, 2.507, 19.073], [-1.156, 6.574, 19.067], [3.162, 4.539, 19.09], [1.458, 6.585, 19.969], [-2.866, 4.542, 19.958], [1.458, 2.497, 19.968], [-0.275, 4.542, 20.868], [-0.277, 8.622, 20.882], [4.044, 6.577, 20.889], [2.317, 8.622, 21.772], [-2.004, 6.578, 21.769], [2.312, 4.541, 21.772]]}}, {"contact_face": "(110)", "contact_strains_percent": [2.5, 0.3], "area_angstrom2": 105.8, "formula": "Al36Te53Ti44Zn47", "electron_barrier_eV": 1.08, "hole_barrier_eV": 0.88, "interface_energy_J_per_m2": 0.89, "rough_electron_barriers_at_the_semiconductors_upper_and_lower_faces_from_the_field_in_its_middle_eV": [0.91, 1.24], "depth_of_the_deepest_atom_whose_bonding_differs_from_the_bulks_angstrom": 4.2, "k_mesh": [4, 2, 1], "largest_force_eV_per_angstrom": 0.065, "relaxation_settled": true, "thickest_mixed_layer_angstrom": 0.6, "contact_atoms": 80, "contact_atoms_over_3.6_angstrom_from_the_semiconductors": 45, "structure_from_the_learned_potential": {"lattice_angstrom": [[8.647, 0.0, 0.0], [0.0, 12.229, 0.0], [1.032, -3.408, 39.944]], "species": ["Ti", "Ti", "Ti", "Ti", "Ti", "Ti", "Ti", "Ti", "Ti", "Al", "Al", "Al", "Al", "Al", "Al", "Al", "Al", "Al", "Ti", "Ti", "Ti", "Ti", "Ti", "Ti", "Ti", "Ti", "Ti", "Te", "Te", "Zn", "Te", "Zn", "Te", "Te", "Te", "Te", "Te", "Te", "Zn", "Te", "Zn", "Zn", "Zn", "Zn", "Te", "Te", "Zn", "Te", "Te", "Zn", "Zn", "Te", "Zn", "Zn", "Zn", "Te", "Zn", "Te", "Te", "Te", "Te", "Te", "Te", "Zn", "Zn", "Zn", "Zn", "Te", "Te", "Te", "Te", "Zn", "Zn", "Zn", "Zn", "Te", "Te", "Te", "Te", "Zn", "Zn", "Zn", "Zn", "Te", "Te", "Te", "Te", "Zn", "Zn", "Zn", "Zn", "Te", "Te", "Te", "Te", "Zn", "Zn", "Zn", "Zn", "Te", "Te", "Te", "Te", "Zn", "Zn", "Zn", "Zn", "Te", "Zn", "Zn", "Te", "Zn", "Zn", "Te", "Te", "Zn", "Zn", "Te", "Te", "Te", "Te", "Zn", "Te", "Te", "Zn", "Te", "Ti", "Ti", "Zn", "Ti", "Ti", "Ti", "Ti", "Ti", "Ti", "Al", "Al", "Al", "Al", "Al", "Al", "Al", "Al", "Al", "Ti", "Ti", "Ti", "Ti", "Ti", "Ti", "Ti", "Ti", "Ti", "Al", "Al", "Al", "Al", "Al", "Al", "Al", "Al", "Al", "Ti", "Ti", "Ti", "Ti", "Ti", "Ti", "Ti", "Ti", "Ti", "Al", "Al", "Al", "Al", "Al", "Al", "Al", "Al", "Al"], "cartesian_positions_angstrom": [[4.746, 0.888, -19.134], [7.623, 0.898, -19.142], [7.62, 9.004, -19.122], [4.745, 9.013, -19.1], [1.858, 0.892, -19.072], [4.745, 4.961, -19.041], [1.862, 8.998, -19.035], [7.616, 4.951, -19.054], [1.862, 4.966, -19.014], [3.277, 11.074, -17.809], [0.432, 11.07, -17.814], [6.202, 11.07, -17.798], [3.304, 2.882, -17.748], [0.413, 7.008, -17.736], [0.398, 2.882, -17.742], [6.174, 2.875, -17.676], [6.167, 7.027, -17.654], [3.307, 7.029, -17.517], [4.736, 0.73, -16.37], [4.768, 9.244, -16.343], [7.606, 0.726, -16.355], [7.67, 9.19, -16.325], [1.818, 4.885, -16.259], [4.782, 4.945, -16.267], [7.554, 4.948, -16.24], [1.866, 9.289, -16.17], [1.84, 0.696, -16.176], [0.502, 7.06, -14.948], [3.434, 2.804, -14.934], [6.142, 7.422, -14.939], [0.224, 2.816, -14.88], [6.165, 2.324, -14.667], [3.737, 11.084, -14.531], [0.058, 11.118, -14.533], [5.996, 5.003, -13.805], [6.357, 1.394, -12.045], [2.326, 7.828, -11.948], [6.581, 7.989, -11.907], [8.602, 12.197, -11.887], [2.046, 1.529, -11.887], [4.118, 12.202, -11.865], [4.498, 6.482, -11.457], [0.102, 6.637, -11.374], [6.455, 2.979, -9.861], [8.613, 4.569, -9.787], [4.325, 4.543, -9.738], [2.128, 3.016, -9.744], [0.041, 10.711, -9.712], [4.307, 10.732, -9.695], [2.201, 9.157, -9.687], [6.495, 9.29, -9.613], [6.504, 1.551, -7.607], [8.627, 6.083, -7.573], [4.321, 6.096, -7.56], [0.016, 12.246, -7.555], [6.476, 7.634, -7.56], [4.334, 0.037, -7.542], [2.168, 1.551, -7.549], [2.149, 7.611, -7.552], [0.0, 10.701, -5.405], [0.0, 4.586, -5.405], [4.324, 10.701, -5.405], [4.324, 4.586, -5.405], [2.162, 3.057, -5.405], [2.162, 9.172, -5.405], [6.486, 3.057, -5.405], [6.486, 9.172, -5.405], [2.162, 1.529, -3.243], [2.162, 7.643, -3.243], [6.486, 1.529, -3.243], [6.486, 7.643, -3.243], [4.324, 6.115, -3.243], [4.324, 0.0, -3.243], [0.0, 6.115, -3.243], [0.0, 0.0, -3.243], [4.324, 4.586, -1.081], [4.324, 10.701, -1.081], [0.0, 4.586, -1.081], [0.0, 10.701, -1.081], [6.486, 9.172, -1.081], [6.486, 3.057, -1.081], [2.162, 9.172, -1.081], [2.162, 3.057, -1.081], [6.486, 7.643, 1.081], [6.486, 1.529, 1.081], [2.162, 7.643, 1.081], [2.162, 1.529, 1.081], [0.0, 0.0, 1.081], [0.0, 6.115, 1.081], [4.324, 0.0, 1.081], [4.324, 6.115, 1.081], [0.0, 10.701, 3.243], [0.0, 4.586, 3.243], [4.324, 10.701, 3.243], [4.324, 4.586, 3.243], [2.162, 3.057, 3.243], [2.162, 9.172, 3.243], [6.486, 3.057, 3.243], [6.486, 9.172, 3.243], [2.162, 1.529, 5.405], [2.162, 7.643, 5.405], [6.486, 1.529, 5.405], [6.486, 7.643, 5.405], [4.324, 6.115, 5.405], [4.324, 0.0, 5.405], [0.0, 6.115, 5.405], [0.0, 0.0, 5.405], [0.005, 10.538, 7.45], [2.236, 3.227, 7.463], [6.417, 3.226, 7.465], [4.329, 10.65, 7.494], [6.462, 9.08, 7.593], [2.198, 9.081, 7.591], [0.003, 4.665, 7.632], [4.326, 4.756, 7.667], [4.337, 0.461, 9.121], [0.013, 12.142, 9.419], [6.682, 1.601, 9.698], [1.985, 1.603, 9.699], [6.534, 7.823, 10.015], [2.126, 7.819, 10.013], [8.653, 5.708, 10.043], [4.332, 3.863, 11.185], [4.322, 11.279, 11.307], [4.329, 7.629, 11.392], [0.003, 10.625, 11.653], [0.006, 7.803, 11.849], [0.003, 1.468, 12.317], [0.008, 5.181, 12.42], [5.745, 1.563, 12.434], [2.913, 1.568, 12.434], [2.536, 9.487, 12.454], [2.687, 5.749, 12.461], [6.116, 9.495, 12.457], [5.972, 5.753, 12.462], [7.196, 3.544, 13.795], [1.465, 3.545, 13.797], [4.33, 7.674, 13.905], [4.331, 3.63, 13.908], [1.504, 11.771, 13.89], [7.155, 11.773, 13.893], [4.331, 11.703, 13.976], [1.542, 7.616, 14.011], [7.118, 7.617, 14.011], [0.008, 9.629, 15.112], [0.007, 5.623, 15.118], [0.009, 1.521, 15.144], [2.912, 1.563, 15.25], [5.75, 1.563, 15.252], [2.878, 9.73, 15.292], [5.755, 5.582, 15.29], [2.907, 5.583, 15.291], [5.786, 9.731, 15.292], [4.329, 3.57, 16.691], [4.328, 11.755, 16.694], [4.329, 7.654, 16.678], [1.427, 3.573, 16.617], [1.439, 11.748, 16.64], [1.437, 7.643, 16.666], [7.237, 3.571, 16.614], [7.225, 11.75, 16.638], [7.227, 7.643, 16.661], [2.893, 5.592, 18.08], [2.891, 1.567, 18.078], [2.891, 9.706, 18.069], [0.006, 5.591, 18.013], [0.006, 1.55, 18.025], [0.008, 9.708, 17.995], [5.771, 5.589, 18.072], [5.772, 1.567, 18.08], [5.775, 9.71, 18.06], [4.326, 3.573, 19.507], [4.324, 11.755, 19.456], [4.318, 7.648, 19.441], [1.443, 3.568, 19.445], [1.451, 11.754, 19.436], [1.452, 7.648, 19.426], [7.224, 3.567, 19.456], [7.219, 11.756, 19.444], [7.226, 7.649, 19.411]]}, "structure_relaxed_in_r2scan": {"lattice_angstrom": [[8.647, 0.0, 0.0], [0.0, 12.229, 0.0], [1.035, -3.413, 39.938]], "species": ["Ti", "Ti", "Ti", "Ti", "Ti", "Ti", "Ti", "Ti", "Ti", "Al", "Al", "Al", "Al", "Al", "Al", "Al", "Al", "Al", "Ti", "Ti", "Ti", "Ti", "Ti", "Ti", "Ti", "Ti", "Ti", "Te", "Te", "Zn", "Te", "Zn", "Te", "Te", "Te", "Te", "Te", "Te", "Zn", "Te", "Zn", "Zn", "Zn", "Zn", "Te", "Te", "Zn", "Te", "Te", "Zn", "Zn", "Te", "Zn", "Zn", "Zn", "Te", "Zn", "Te", "Te", "Te", "Te", "Te", "Te", "Zn", "Zn", "Zn", "Zn", "Te", "Te", "Te", "Te", "Zn", "Zn", "Zn", "Zn", "Te", "Te", "Te", "Te", "Zn", "Zn", "Zn", "Zn", "Te", "Te", "Te", "Te", "Zn", "Zn", "Zn", "Zn", "Te", "Te", "Te", "Te", "Zn", "Zn", "Zn", "Zn", "Te", "Te", "Te", "Te", "Zn", "Zn", "Zn", "Zn", "Te", "Zn", "Zn", "Te", "Zn", "Zn", "Te", "Te", "Zn", "Zn", "Te", "Te", "Te", "Te", "Zn", "Te", "Te", "Zn", "Te", "Ti", "Ti", "Zn", "Ti", "Ti", "Ti", "Ti", "Ti", "Ti", "Al", "Al", "Al", "Al", "Al", "Al", "Al", "Al", "Al", "Ti", "Ti", "Ti", "Ti", "Ti", "Ti", "Ti", "Ti", "Ti", "Al", "Al", "Al", "Al", "Al", "Al", "Al", "Al", "Al", "Ti", "Ti", "Ti", "Ti", "Ti", "Ti", "Ti", "Ti", "Ti", "Al", "Al", "Al", "Al", "Al", "Al", "Al", "Al", "Al"], "cartesian_positions_angstrom": [[4.732, 0.882, -19.15], [7.625, 0.898, -19.162], [7.624, 9.01, -19.142], [4.732, 9.042, -19.137], [1.851, 0.904, -19.084], [4.74, 4.963, -19.087], [1.857, 9.005, -19.069], [7.616, 4.954, -19.076], [1.857, 4.957, -19.014], [3.242, 11.081, -17.857], [0.44, 11.067, -17.853], [6.203, 11.072, -17.836], [3.313, 2.884, -17.767], [0.404, 7.02, -17.76], [0.383, 2.882, -17.75], [6.175, 2.88, -17.696], [6.158, 7.03, -17.689], [3.312, 7.042, -17.564], [4.724, 0.683, -16.361], [4.763, 9.279, -16.373], [7.594, 0.692, -16.36], [7.648, 9.205, -16.337], [1.826, 4.922, -16.284], [4.781, 4.955, -16.33], [7.551, 4.98, -16.27], [1.86, 9.317, -16.19], [1.841, 0.633, -16.155], [0.487, 7.078, -14.985], [3.422, 2.803, -14.992], [6.124, 7.412, -15.003], [0.213, 2.821, -14.94], [6.157, 2.291, -14.714], [3.754, 11.059, -14.494], [0.054, 11.112, -14.52], [5.968, 5.007, -13.855], [6.37, 1.413, -12.019], [2.314, 7.808, -11.933], [6.59, 7.979, -11.864], [8.61, 12.219, -11.88], [2.061, 1.542, -11.881], [4.136, 12.211, -11.855], [4.496, 6.502, -11.423], [0.093, 6.633, -11.328], [6.456, 2.971, -9.859], [8.616, 4.559, -9.762], [4.329, 4.544, -9.727], [2.135, 3.018, -9.751], [0.047, 10.715, -9.7], [4.317, 10.723, -9.683], [2.203, 9.157, -9.689], [6.509, 9.28, -9.603], [6.505, 1.55, -7.592], [8.627, 6.087, -7.576], [4.321, 6.096, -7.567], [0.02, 12.255, -7.562], [6.477, 7.632, -7.54], [4.334, 0.041, -7.552], [2.171, 1.556, -7.543], [2.15, 7.612, -7.544], [0.0, 10.701, -5.405], [0.0, 4.586, -5.405], [4.324, 10.701, -5.405], [4.324, 4.586, -5.405], [2.162, 3.057, -5.405], [2.162, 9.172, -5.405], [6.486, 3.057, -5.405], [6.486, 9.172, -5.405], [2.162, 1.529, -3.243], [2.162, 7.643, -3.243], [6.486, 1.529, -3.243], [6.486, 7.643, -3.243], [4.324, 6.115, -3.243], [4.324, 0.0, -3.243], [0.0, 6.115, -3.243], [0.0, 0.0, -3.243], [4.324, 4.586, -1.081], [4.324, 10.701, -1.081], [0.0, 4.586, -1.081], [0.0, 10.701, -1.081], [6.486, 9.172, -1.081], [6.486, 3.057, -1.081], [2.162, 9.172, -1.081], [2.162, 3.057, -1.081], [6.486, 7.643, 1.081], [6.486, 1.529, 1.081], [2.162, 7.643, 1.081], [2.162, 1.529, 1.081], [0.0, 0.0, 1.081], [0.0, 6.115, 1.081], [4.324, 0.0, 1.081], [4.324, 6.115, 1.081], [0.0, 10.701, 3.243], [0.0, 4.586, 3.243], [4.324, 10.701, 3.243], [4.324, 4.586, 3.243], [2.162, 3.057, 3.243], [2.162, 9.172, 3.243], [6.486, 3.057, 3.243], [6.486, 9.172, 3.243], [2.162, 1.529, 5.405], [2.162, 7.643, 5.405], [6.486, 1.529, 5.405], [6.486, 7.643, 5.405], [4.324, 6.115, 5.405], [4.324, 0.0, 5.405], [0.0, 6.115, 5.405], [0.0, 0.0, 5.405], [0.004, 10.547, 7.445], [2.222, 3.227, 7.471], [6.43, 3.227, 7.472], [4.329, 10.642, 7.468], [6.464, 9.084, 7.613], [2.193, 9.085, 7.614], [0.003, 4.676, 7.639], [4.326, 4.743, 7.645], [4.331, 0.462, 9.086], [0.008, 12.136, 9.425], [6.678, 1.594, 9.696], [1.984, 1.593, 9.692], [6.524, 7.831, 10.003], [2.143, 7.831, 10.004], [8.657, 5.711, 10.07], [4.331, 3.878, 11.19], [4.332, 11.344, 11.329], [4.334, 7.648, 11.399], [0.008, 10.631, 11.682], [0.007, 7.774, 11.866], [0.002, 1.438, 12.345], [0.007, 5.212, 12.47], [5.752, 1.598, 12.46], [2.908, 1.598, 12.457], [2.569, 9.539, 12.496], [2.687, 5.698, 12.512], [6.094, 9.539, 12.495], [5.97, 5.695, 12.522], [7.205, 3.539, 13.84], [1.456, 3.538, 13.838], [4.331, 7.665, 13.902], [4.331, 3.632, 13.933], [1.528, 11.803, 13.905], [7.135, 11.801, 13.906], [4.33, 11.725, 13.989], [1.558, 7.605, 14.0], [7.106, 7.606, 13.998], [0.01, 9.622, 15.043], [0.006, 5.624, 15.14], [0.007, 1.52, 15.155], [2.914, 1.563, 15.273], [5.751, 1.562, 15.278], [2.872, 9.733, 15.297], [5.762, 5.583, 15.316], [2.902, 5.579, 15.315], [5.791, 9.734, 15.294], [4.328, 3.574, 16.708], [4.325, 11.75, 16.699], [4.325, 7.662, 16.668], [1.427, 3.568, 16.624], [1.436, 11.754, 16.636], [1.437, 7.656, 16.654], [7.237, 3.566, 16.622], [7.227, 11.752, 16.633], [7.23, 7.657, 16.653], [2.891, 5.596, 18.084], [2.892, 1.564, 18.085], [2.885, 9.704, 18.071], [0.005, 5.59, 17.998], [0.008, 1.544, 18.019], [0.003, 9.716, 17.974], [5.775, 5.599, 18.073], [5.764, 1.565, 18.074], [5.774, 9.708, 18.057], [4.325, 3.576, 19.501], [4.32, 11.747, 19.44], [4.311, 7.659, 19.422], [1.446, 3.572, 19.429], [1.445, 11.749, 19.422], [1.446, 7.655, 19.405], [7.224, 3.573, 19.446], [7.219, 11.749, 19.44], [7.233, 7.656, 19.394]]}}, {"contact_face": "(110)", "contact_strains_percent": [2.5, 0.3], "area_angstrom2": 105.8, "formula": "Al36Te55Ti46Zn49", "electron_barrier_eV": 0.99, "hole_barrier_eV": 0.97, "interface_energy_J_per_m2": 0.97, "rough_electron_barriers_at_the_semiconductors_upper_and_lower_faces_from_the_field_in_its_middle_eV": [1.13, 0.84], "k_mesh": [4, 2, 1], "largest_force_eV_per_angstrom": 0.077, "relaxation_settled": true, "thickest_mixed_layer_angstrom": 1.8, "contact_atoms": 82, "contact_atoms_over_3.6_angstrom_from_the_semiconductors": 51, "structure_from_the_learned_potential": {"lattice_angstrom": [[8.647, 0.0, 0.0], [0.0, 12.229, 0.0], [-3.373, 2.445, 41.423]], "species": ["Ti", "Ti", "Ti", "Ti", "Ti", "Ti", "Ti", "Ti", "Ti", "Al", "Al", "Al", "Al", "Al", "Al", "Al", "Al", "Al", "Ti", "Ti", "Ti", "Ti", "Ti", "Ti", "Ti", "Ti", "Ti", "Zn", "Te", "Te", "Zn", "Ti", "Te", "Te", "Te", "Te", "Te", "Te", "Zn", "Te", "Zn", "Zn", "Zn", "Te", "Zn", "Te", "Zn", "Zn", "Te", "Zn", "Te", "Te", "Te", "Zn", "Zn", "Te", "Te", "Zn", "Zn", "Te", "Te", "Te", "Te", "Zn", "Zn", "Zn", "Zn", "Te", "Te", "Te", "Te", "Zn", "Zn", "Zn", "Zn", "Te", "Te", "Te", "Te", "Zn", "Zn", "Zn", "Zn", "Te", "Te", "Te", "Te", "Zn", "Zn", "Zn", "Zn", "Te", "Te", "Te", "Te", "Zn", "Zn", "Zn", "Zn", "Te", "Te", "Te", "Te", "Zn", "Zn", "Zn", "Zn", "Zn", "Te", "Te", "Zn", "Zn", "Te", "Te", "Zn", "Zn", "Zn", "Te", "Te", "Zn", "Te", "Zn", "Te", "Te", "Zn", "Te", "Te", "Ti", "Te", "Te", "Te", "Zn", "Ti", "Ti", "Ti", "Ti", "Ti", "Zn", "Ti", "Ti", "Ti", "Al", "Al", "Al", "Al", "Al", "Al", "Al", "Al", "Al", "Ti", "Ti", "Ti", "Ti", "Ti", "Ti", "Ti", "Ti", "Ti", "Al", "Al", "Al", "Al", "Al", "Al", "Al", "Al", "Al", "Ti", "Ti", "Ti", "Ti", "Ti", "Ti", "Ti", "Ti", "Ti", "Al", "Al", "Al", "Al", "Al", "Al", "Al", "Al", "Al"], "cartesian_positions_angstrom": [[0.006, 11.099, -18.871], [4.818, 9.738, -18.845], [3.89, 0.235, -18.814], [7.722, 1.585, -18.809], [6.766, 4.298, -18.792], [2.913, 2.945, -18.781], [1.957, 5.671, -18.767], [5.81, 7.027, -18.74], [0.985, 8.394, -18.691], [8.214, 6.324, -17.487], [0.529, 3.621, -17.476], [4.36, 4.966, -17.453], [7.213, 9.042, -17.43], [5.328, 2.27, -17.426], [1.514, 0.859, -17.4], [2.419, 10.412, -17.372], [6.266, 11.778, -17.356], [3.345, 7.717, -17.265], [0.011, 11.061, -16.212], [4.901, 9.732, -16.099], [7.755, 1.511, -16.084], [2.94, 2.905, -16.0], [3.908, 0.138, -16.002], [6.824, 4.365, -15.986], [5.704, 6.978, -15.969], [1.988, 5.62, -15.96], [2.216, 9.022, -14.924], [5.386, 2.13, -14.812], [8.273, 6.603, -14.669], [0.571, 3.355, -14.621], [6.845, 8.978, -14.456], [6.396, 11.805, -14.461], [4.416, 4.906, -14.361], [3.979, 10.73, -13.712], [0.216, 10.58, -13.592], [2.229, 7.721, -12.131], [6.492, 1.489, -12.101], [2.258, 1.65, -11.954], [4.34, 6.169, -11.868], [6.382, 7.833, -11.842], [8.596, 6.445, -11.785], [0.141, 0.203, -11.575], [4.306, 0.146, -11.483], [-0.004, 4.613, -9.863], [2.167, 9.122, -9.818], [4.331, 4.587, -9.778], [6.49, 3.074, -9.775], [2.163, 3.066, -9.771], [0.018, 10.688, -9.634], [6.475, 9.21, -9.617], [4.301, 10.672, -9.56], [2.157, 7.622, -7.619], [6.493, 1.548, -7.612], [0.006, 6.07, -7.595], [4.328, 6.1, -7.568], [2.148, 1.581, -7.579], [6.499, 7.611, -7.541], [0.02, 0.026, -7.512], [4.3, 0.062, -7.487], [0.0, 10.701, -5.405], [0.0, 4.586, -5.405], [4.324, 10.701, -5.405], [4.324, 4.586, -5.405], [2.162, 3.057, -5.405], [2.162, 9.172, -5.405], [6.486, 3.057, -5.405], [6.486, 9.172, -5.405], [2.162, 1.529, -3.243], [2.162, 7.643, -3.243], [6.486, 1.529, -3.243], [6.486, 7.643, -3.243], [4.324, 6.115, -3.243], [4.324, 0.0, -3.243], [0.0, 6.115, -3.243], [0.0, 0.0, -3.243], [4.324, 4.586, -1.081], [4.324, 10.701, -1.081], [0.0, 4.586, -1.081], [0.0, 10.701, -1.081], [6.486, 9.172, -1.081], [6.486, 3.057, -1.081], [2.162, 9.172, -1.081], [2.162, 3.057, -1.081], [6.486, 7.643, 1.081], [6.486, 1.529, 1.081], [2.162, 7.643, 1.081], [2.162, 1.529, 1.081], [0.0, 0.0, 1.081], [0.0, 6.115, 1.081], [4.324, 0.0, 1.081], [4.324, 6.115, 1.081], [0.0, 10.701, 3.243], [0.0, 4.586, 3.243], [4.324, 10.701, 3.243], [4.324, 4.586, 3.243], [2.162, 3.057, 3.243], [2.162, 9.172, 3.243], [6.486, 3.057, 3.243], [6.486, 9.172, 3.243], [2.162, 1.529, 5.405], [2.162, 7.643, 5.405], [6.486, 1.529, 5.405], [6.486, 7.643, 5.405], [4.324, 6.115, 5.405], [4.324, 0.0, 5.405], [0.0, 6.115, 5.405], [0.0, 0.0, 5.405], [6.518, 9.242, 7.502], [8.627, 4.534, 7.535], [4.338, 4.526, 7.545], [2.163, 9.201, 7.55], [2.142, 3.022, 7.552], [-0.001, 10.763, 7.606], [4.338, 10.724, 7.615], [6.485, 2.967, 7.656], [4.391, 6.504, 9.195], [0.223, 6.11, 9.601], [6.654, 7.696, 9.673], [2.102, 1.569, 9.687], [8.581, 0.144, 9.732], [2.241, 7.756, 9.744], [4.196, 12.233, 9.81], [6.338, 1.631, 10.021], [0.095, 4.246, 11.693], [6.261, 9.002, 11.983], [-0.005, 10.965, 12.077], [4.146, 10.769, 12.199], [6.397, 3.286, 12.492], [5.533, 5.975, 12.805], [2.957, 2.086, 12.885], [0.994, 7.485, 12.986], [7.589, 0.976, 13.059], [6.324, 10.761, 14.087], [0.583, 2.861, 14.13], [2.37, 9.645, 14.143], [1.388, 0.044, 14.159], [8.116, 5.366, 14.202], [5.417, 1.274, 14.253], [7.188, 8.084, 14.332], [3.342, 6.816, 14.346], [4.335, 3.97, 14.389], [6.752, 3.309, 15.486], [4.791, 8.825, 15.586], [3.879, 11.535, 15.599], [1.936, 4.757, 15.645], [0.014, 10.17, 15.645], [7.746, 0.617, 15.642], [2.893, 1.998, 15.72], [5.756, 6.078, 15.752], [0.962, 7.446, 15.757], [0.462, 2.671, 16.975], [5.315, 1.314, 16.982], [2.434, 9.47, 17.004], [6.255, 10.799, 16.995], [1.515, 12.182, 16.994], [8.159, 5.387, 17.03], [7.22, 8.115, 17.06], [3.367, 6.753, 17.063], [4.351, 4.04, 17.068], [6.745, 3.342, 18.406], [2.894, 1.989, 18.437], [7.708, 0.615, 18.4], [5.785, 6.08, 18.473], [1.92, 4.703, 18.429], [4.817, 8.801, 18.432], [0.974, 7.434, 18.466], [3.878, 11.507, 18.404], [0.025, 10.154, 18.421], [8.184, 5.385, 19.831], [4.343, 4.031, 19.83], [0.484, 2.66, 19.806], [7.234, 8.122, 19.838], [3.376, 6.75, 19.834], [6.273, 10.826, 19.834], [2.422, 9.472, 19.837], [5.312, 1.319, 19.806], [1.455, 12.172, 19.816], [6.754, 3.358, 21.214], [2.886, 1.996, 21.2], [7.695, 0.622, 21.225], [5.788, 6.083, 21.217], [1.934, 4.716, 21.216], [4.831, 8.799, 21.22], [0.981, 7.435, 21.232], [3.871, 11.486, 21.212], [0.004, 10.146, 21.26]]}, "structure_relaxed_in_r2scan": {"lattice_angstrom": [[8.647, 0.0, 0.0], [0.0, 12.229, 0.0], [-3.369, 2.428, 41.394]], "species": ["Ti", "Ti", "Ti", "Ti", "Ti", "Ti", "Ti", "Ti", "Ti", "Al", "Al", "Al", "Al", "Al", "Al", "Al", "Al", "Al", "Ti", "Ti", "Ti", "Ti", "Ti", "Ti", "Ti", "Ti", "Ti", "Zn", "Te", "Te", "Zn", "Ti", "Te", "Te", "Te", "Te", "Te", "Te", "Zn", "Te", "Zn", "Zn", "Zn", "Te", "Zn", "Te", "Zn", "Zn", "Te", "Zn", "Te", "Te", "Te", "Zn", "Zn", "Te", "Te", "Zn", "Zn", "Te", "Te", "Te", "Te", "Zn", "Zn", "Zn", "Zn", "Te", "Te", "Te", "Te", "Zn", "Zn", "Zn", "Zn", "Te", "Te", "Te", "Te", "Zn", "Zn", "Zn", "Zn", "Te", "Te", "Te", "Te", "Zn", "Zn", "Zn", "Zn", "Te", "Te", "Te", "Te", "Zn", "Zn", "Zn", "Zn", "Te", "Te", "Te", "Te", "Zn", "Zn", "Zn", "Zn", "Zn", "Te", "Te", "Zn", "Zn", "Te", "Te", "Zn", "Zn", "Zn", "Te", "Te", "Zn", "Te", "Zn", "Te", "Te", "Zn", "Te", "Te", "Ti", "Te", "Te", "Te", "Zn", "Ti", "Ti", "Ti", "Ti", "Ti", "Zn", "Ti", "Ti", "Ti", "Al", "Al", "Al", "Al", "Al", "Al", "Al", "Al", "Al", "Ti", "Ti", "Ti", "Ti", "Ti", "Ti", "Ti", "Ti", "Ti", "Al", "Al", "Al", "Al", "Al", "Al", "Al", "Al", "Al", "Ti", "Ti", "Ti", "Ti", "Ti", "Ti", "Ti", "Ti", "Ti", "Al", "Al", "Al", "Al", "Al", "Al", "Al", "Al", "Al"], "cartesian_positions_angstrom": [[0.012, 11.095, -18.896], [4.826, 9.742, -18.854], [3.912, 0.236, -18.82], [7.72, 1.585, -18.816], [6.763, 4.309, -18.77], [2.912, 2.939, -18.786], [1.957, 5.671, -18.764], [5.81, 7.031, -18.721], [0.986, 8.408, -18.677], [8.212, 6.331, -17.483], [0.529, 3.634, -17.488], [4.352, 4.958, -17.463], [7.219, 9.051, -17.446], [5.332, 2.278, -17.424], [1.524, 0.856, -17.444], [2.434, 10.415, -17.402], [6.281, 11.779, -17.348], [3.357, 7.722, -17.285], [0.043, 11.066, -16.257], [4.9, 9.742, -16.136], [7.78, 1.504, -16.112], [2.917, 2.864, -16.0], [3.882, 0.143, -16.023], [6.826, 4.36, -15.964], [5.676, 6.981, -15.927], [2.007, 5.66, -15.974], [2.228, 9.065, -14.989], [5.377, 2.087, -14.877], [8.291, 6.646, -14.702], [0.547, 3.379, -14.649], [6.872, 9.02, -14.493], [6.453, 11.852, -14.468], [4.4, 4.886, -14.377], [4.016, 10.73, -13.734], [0.22, 10.6, -13.613], [2.22, 7.733, -12.106], [6.492, 1.501, -12.056], [2.261, 1.621, -11.949], [4.323, 6.173, -11.852], [6.372, 7.829, -11.86], [8.599, 6.486, -11.714], [0.121, 0.204, -11.575], [4.322, 0.118, -11.513], [0.0, 4.604, -9.848], [2.17, 9.115, -9.811], [4.327, 4.581, -9.764], [6.487, 3.074, -9.781], [2.167, 3.043, -9.784], [0.02, 10.679, -9.631], [6.472, 9.205, -9.631], [4.298, 10.667, -9.561], [2.157, 7.617, -7.603], [6.494, 1.549, -7.603], [0.005, 6.071, -7.601], [4.327, 6.104, -7.575], [2.148, 1.575, -7.569], [6.498, 7.611, -7.539], [0.017, 0.022, -7.523], [4.303, 0.062, -7.499], [0.0, 10.701, -5.405], [0.0, 4.586, -5.405], [4.324, 10.701, -5.405], [4.324, 4.586, -5.405], [2.162, 3.057, -5.405], [2.162, 9.172, -5.405], [6.486, 3.057, -5.405], [6.486, 9.172, -5.405], [2.162, 1.529, -3.243], [2.162, 7.643, -3.243], [6.486, 1.529, -3.243], [6.486, 7.643, -3.243], [4.324, 6.115, -3.243], [4.324, 0.0, -3.243], [0.0, 6.115, -3.243], [0.0, 0.0, -3.243], [4.324, 4.586, -1.081], [4.324, 10.701, -1.081], [0.0, 4.586, -1.081], [0.0, 10.701, -1.081], [6.486, 9.172, -1.081], [6.486, 3.057, -1.081], [2.162, 9.172, -1.081], [2.162, 3.057, -1.081], [6.486, 7.643, 1.081], [6.486, 1.529, 1.081], [2.162, 7.643, 1.081], [2.162, 1.529, 1.081], [0.0, 0.0, 1.081], [0.0, 6.115, 1.081], [4.324, 0.0, 1.081], [4.324, 6.115, 1.081], [0.0, 10.701, 3.243], [0.0, 4.586, 3.243], [4.324, 10.701, 3.243], [4.324, 4.586, 3.243], [2.162, 3.057, 3.243], [2.162, 9.172, 3.243], [6.486, 3.057, 3.243], [6.486, 9.172, 3.243], [2.162, 1.529, 5.405], [2.162, 7.643, 5.405], [6.486, 1.529, 5.405], [6.486, 7.643, 5.405], [4.324, 6.115, 5.405], [4.324, 0.0, 5.405], [0.0, 6.115, 5.405], [0.0, 0.0, 5.405], [6.52, 9.245, 7.52], [8.616, 4.545, 7.534], [4.338, 4.546, 7.54], [2.162, 9.204, 7.559], [2.138, 3.045, 7.546], [0.001, 10.768, 7.597], [4.34, 10.728, 7.615], [6.477, 2.973, 7.666], [4.377, 6.529, 9.191], [0.188, 6.118, 9.616], [6.63, 7.721, 9.704], [2.111, 1.594, 9.672], [8.584, 0.185, 9.718], [2.22, 7.761, 9.744], [4.197, 12.256, 9.812], [6.339, 1.648, 10.004], [0.153, 4.26, 11.701], [6.286, 9.052, 12.022], [0.002, 11.012, 12.038], [4.123, 10.756, 12.206], [6.46, 3.249, 12.515], [5.521, 5.945, 12.843], [2.958, 2.052, 12.906], [0.964, 7.493, 13.01], [7.596, 0.97, 13.131], [6.364, 10.812, 14.09], [0.591, 2.881, 14.128], [2.321, 9.637, 14.127], [1.343, 0.02, 14.154], [8.155, 5.374, 14.208], [5.39, 1.28, 14.275], [7.174, 8.093, 14.35], [3.33, 6.85, 14.364], [4.329, 3.937, 14.402], [6.766, 3.322, 15.495], [4.793, 8.83, 15.6], [3.874, 11.53, 15.617], [1.95, 4.761, 15.659], [0.009, 10.161, 15.657], [7.762, 0.59, 15.678], [2.882, 1.983, 15.719], [5.764, 6.068, 15.757], [0.962, 7.452, 15.777], [0.456, 2.661, 16.994], [5.306, 1.305, 16.991], [2.451, 9.459, 17.013], [6.24, 10.796, 17.018], [1.533, 12.178, 17.015], [8.162, 5.387, 17.042], [7.22, 8.096, 17.077], [3.374, 6.748, 17.078], [4.363, 4.027, 17.081], [6.754, 3.341, 18.4], [2.898, 1.982, 18.444], [7.718, 0.602, 18.401], [5.79, 6.068, 18.471], [1.928, 4.701, 18.422], [4.821, 8.797, 18.431], [0.983, 7.43, 18.471], [3.882, 11.493, 18.409], [0.023, 10.15, 18.415], [8.191, 5.381, 19.832], [4.343, 4.028, 19.824], [0.487, 2.656, 19.797], [7.243, 8.112, 19.834], [3.377, 6.745, 19.838], [6.28, 10.818, 19.824], [2.424, 9.459, 19.835], [5.322, 1.317, 19.784], [1.46, 12.163, 19.805], [6.765, 3.341, 21.189], [2.896, 1.983, 21.185], [7.707, 0.61, 21.208], [5.793, 6.075, 21.204], [1.943, 4.711, 21.206], [4.832, 8.79, 21.214], [0.984, 7.427, 21.226], [3.871, 11.468, 21.201], [0.006, 10.136, 21.253]]}}, {"contact_face": "(001)", "contact_strains_percent": [3.2, -2.7], "area_angstrom2": 79.3, "formula": "Al30Te44Ti40Zn41", "electron_barrier_eV": 1.52, "hole_barrier_eV": 0.44, "interface_energy_J_per_m2": 0.83, "rough_electron_barriers_at_the_semiconductors_upper_and_lower_faces_from_the_field_in_its_middle_eV": [1.45, 1.59], "k_mesh": [4, 2, 1], "largest_force_eV_per_angstrom": 0.077, "relaxation_settled": true, "thickest_mixed_layer_angstrom": 0.0, "contact_atoms": 70, "contact_atoms_over_3.6_angstrom_from_the_semiconductors": 50, "structure_from_the_learned_potential": {"lattice_angstrom": [[0.0, 6.115, 0.0], [-12.971, 0.0, 0.0], [1.09, 0.37, 44.581]], "species": ["Al", "Al", "Al", "Al", "Al", "Al", "Al", "Al", "Al", "Al", "Ti", "Ti", "Ti", "Ti", "Ti", "Ti", "Ti", "Ti", "Ti", "Ti", "Te", "Zn", "Zn", "Zn", "Zn", "Te", "Te", "Te", "Te", "Te", "Te", "Zn", "Zn", "Te", "Zn", "Te", "Zn", "Te", "Zn", "Zn", "Te", "Te", "Zn", "Zn", "Te", "Te", "Te", "Te", "Zn", "Zn", "Zn", "Te", "Te", "Te", "Zn", "Zn", "Zn", "Te", "Te", "Te", "Zn", "Zn", "Zn", "Te", "Te", "Te", "Zn", "Zn", "Zn", "Te", "Te", "Te", "Zn", "Zn", "Zn", "Te", "Te", "Te", "Zn", "Zn", "Zn", "Te", "Te", "Zn", "Te", "Zn", "Zn", "Zn", "Zn", "Te", "Zn", "Te", "Te", "Zn", "Te", "Te", "Te", "Te", "Te", "Zn", "Te", "Zn", "Zn", "Te", "Zn", "Ti", "Ti", "Ti", "Ti", "Ti", "Ti", "Ti", "Ti", "Ti", "Ti", "Al", "Al", "Al", "Al", "Al", "Al", "Al", "Al", "Al", "Al", "Ti", "Ti", "Ti", "Ti", "Ti", "Ti", "Ti", "Ti", "Ti", "Ti", "Al", "Al", "Al", "Al", "Al", "Al", "Al", "Al", "Al", "Al", "Ti", "Ti", "Ti", "Ti", "Ti", "Ti", "Ti", "Ti", "Ti", "Ti"], "cartesian_positions_angstrom": [[-12.946, 4.584, -18.286], [-11.648, 2.157, -18.28], [-1.274, 0.914, -18.27], [-2.57, 3.357, -18.26], [-3.869, 5.794, -18.247], [-9.063, 3.391, -18.245], [-10.348, 5.836, -18.245], [-7.763, 0.942, -18.231], [-5.165, 2.154, -18.231], [-6.455, 4.605, -18.228], [-12.308, 0.336, -16.309], [-0.605, 2.719, -16.28], [-3.2, 1.508, -16.271], [-1.842, 5.159, -16.267], [-11.063, 4.0, -16.259], [-9.744, 1.574, -16.239], [-7.14, 2.786, -16.234], [-8.448, 5.261, -16.227], [-5.809, 0.315, -16.214], [-4.451, 3.947, -16.177], [-3.494, 5.83, -14.229], [-5.18, 2.141, -14.235], [-7.749, 1.059, -14.205], [-2.489, 2.984, -14.2], [-11.784, 2.012, -14.198], [-6.458, 4.618, -14.196], [-9.362, 3.514, -14.19], [-12.933, 4.719, -14.181], [-6.4, 1.549, -11.889], [-10.79, 1.313, -11.868], [-2.076, 1.82, -11.744], [-0.051, 0.128, -11.596], [-4.179, 0.27, -11.53], [-8.675, 4.686, -9.943], [-10.708, 3.042, -9.808], [-4.336, 4.589, -9.678], [-6.624, 3.151, -9.697], [-12.936, 4.568, -9.629], [-2.143, 3.174, -9.493], [-8.665, 6.004, -7.668], [-6.528, 1.536, -7.584], [-10.764, 1.551, -7.583], [-4.372, 0.034, -7.531], [-12.901, 0.041, -7.522], [-2.16, 1.488, -7.508], [0.0, 4.586, -5.405], [-8.647, 4.586, -5.405], [-4.324, 4.586, -5.405], [-10.809, 3.057, -5.405], [-6.486, 3.057, -5.405], [-2.162, 3.057, -5.405], [-10.809, 1.529, -3.243], [-6.486, 1.529, -3.243], [-2.162, 1.529, -3.243], [-8.647, 0.0, -3.243], [-4.324, 0.0, -3.243], [0.0, 0.0, -3.243], [-8.647, 4.586, -1.081], [-4.324, 4.586, -1.081], [0.0, 4.586, -1.081], [-6.486, 3.057, -1.081], [-2.162, 3.057, -1.081], [-10.809, 3.057, -1.081], [-6.486, 1.529, 1.081], [-2.162, 1.529, 1.081], [-10.809, 1.529, 1.081], [-4.324, 0.0, 1.081], [0.0, 0.0, 1.081], [-8.647, 0.0, 1.081], [-4.324, 4.586, 3.243], [0.0, 4.586, 3.243], [-8.647, 4.586, 3.243], [-2.162, 3.057, 3.243], [-10.809, 3.057, 3.243], [-6.486, 3.057, 3.243], [-2.162, 1.529, 5.405], [-10.809, 1.529, 5.405], [-6.486, 1.529, 5.405], [0.0, 0.0, 5.405], [-8.647, 0.0, 5.405], [-4.324, 0.0, 5.405], [-4.312, 4.547, 7.534], [-8.644, 4.571, 7.546], [-10.836, 3.073, 7.553], [-0.023, 4.59, 7.576], [-6.495, 3.019, 7.61], [-2.131, 2.98, 7.645], [-4.333, 0.424, 9.184], [-8.465, 0.173, 9.522], [-10.822, 1.436, 9.648], [-0.174, 0.057, 9.7], [-6.44, 1.721, 9.889], [-2.206, 1.654, 9.92], [-10.834, 3.261, 11.452], [-8.781, 4.832, 11.794], [-0.156, 4.417, 11.813], [-6.982, 1.424, 14.004], [-3.66, 2.233, 14.071], [-5.172, 4.977, 14.069], [-9.429, 6.016, 14.131], [-10.484, 2.509, 14.15], [-11.905, 5.013, 14.174], [-7.957, 3.938, 14.176], [-0.519, 1.165, 14.185], [-1.37, 3.927, 14.211], [-6.002, 3.139, 16.073], [-4.711, 0.694, 16.1], [-11.232, 0.658, 16.148], [-7.326, 5.619, 16.159], [-3.39, 4.333, 16.182], [-12.522, 3.108, 16.184], [-9.927, 4.386, 16.184], [-8.633, 1.944, 16.192], [-2.125, 1.897, 16.284], [-0.845, 5.546, 16.296], [-5.376, 4.968, 18.162], [-6.656, 1.318, 18.162], [-7.943, 3.765, 18.17], [-4.104, 2.519, 18.188], [-9.264, 0.084, 18.185], [-10.563, 2.52, 18.195], [-2.816, 0.054, 18.202], [-11.844, 4.958, 18.211], [-0.159, 1.295, 18.23], [-1.48, 3.735, 18.236], [-9.9, 4.358, 20.23], [-8.604, 1.917, 20.214], [-7.311, 5.584, 20.217], [-12.497, 3.124, 20.248], [-11.196, 0.685, 20.244], [-3.446, 4.351, 20.234], [-2.142, 1.899, 20.224], [-0.833, 5.57, 20.232], [-6.024, 3.136, 20.231], [-4.738, 0.687, 20.234], [-9.249, 0.081, 22.26], [-7.958, 3.751, 22.262], [-6.67, 1.302, 22.266], [-11.853, 4.965, 22.26], [-10.547, 2.523, 22.261], [-2.785, 0.071, 22.26], [-1.49, 3.735, 22.259], [-0.19, 1.29, 22.26], [-5.379, 4.968, 22.267], [-4.082, 2.518, 22.265], [-9.904, 4.36, 24.288], [-8.606, 1.917, 24.292], [-7.315, 5.585, 24.306], [-12.508, 3.124, 24.275], [-11.203, 0.684, 24.283], [-3.432, 4.35, 24.292], [-2.137, 1.899, 24.296], [-0.837, 5.566, 24.287], [-6.019, 3.137, 24.309], [-4.728, 0.684, 24.303]]}, "structure_relaxed_in_r2scan": {"lattice_angstrom": [[0.0, 6.115, 0.0], [-12.971, 0.0, 0.0], [1.079, 0.369, 44.577]], "species": ["Al", "Al", "Al", "Al", "Al", "Al", "Al", "Al", "Al", "Al", "Ti", "Ti", "Ti", "Ti", "Ti", "Ti", "Ti", "Ti", "Ti", "Ti", "Te", "Zn", "Zn", "Zn", "Zn", "Te", "Te", "Te", "Te", "Te", "Te", "Zn", "Zn", "Te", "Zn", "Te", "Zn", "Te", "Zn", "Zn", "Te", "Te", "Zn", "Zn", "Te", "Te", "Te", "Te", "Zn", "Zn", "Zn", "Te", "Te", "Te", "Zn", "Zn", "Zn", "Te", "Te", "Te", "Zn", "Zn", "Zn", "Te", "Te", "Te", "Zn", "Zn", "Zn", "Te", "Te", "Te", "Zn", "Zn", "Zn", "Te", "Te", "Te", "Zn", "Zn", "Zn", "Te", "Te", "Zn", "Te", "Zn", "Zn", "Zn", "Zn", "Te", "Zn", "Te", "Te", "Zn", "Te", "Te", "Te", "Te", "Te", "Zn", "Te", "Zn", "Zn", "Te", "Zn", "Ti", "Ti", "Ti", "Ti", "Ti", "Ti", "Ti", "Ti", "Ti", "Ti", "Al", "Al", "Al", "Al", "Al", "Al", "Al", "Al", "Al", "Al", "Ti", "Ti", "Ti", "Ti", "Ti", "Ti", "Ti", "Ti", "Ti", "Ti", "Al", "Al", "Al", "Al", "Al", "Al", "Al", "Al", "Al", "Al", "Ti", "Ti", "Ti", "Ti", "Ti", "Ti", "Ti", "Ti", "Ti", "Ti"], "cartesian_positions_angstrom": [[-12.94, 4.587, -18.294], [-11.632, 2.16, -18.281], [-1.281, 0.91, -18.26], [-2.569, 3.357, -18.264], [-3.859, 5.786, -18.252], [-9.048, 3.393, -18.256], [-10.342, 5.837, -18.253], [-7.755, 0.939, -18.238], [-5.156, 2.156, -18.237], [-6.45, 4.6, -18.241], [-12.301, 0.336, -16.347], [-0.591, 2.746, -16.312], [-3.214, 1.504, -16.282], [-1.837, 5.159, -16.28], [-11.043, 4.004, -16.285], [-9.707, 1.588, -16.276], [-7.119, 2.781, -16.272], [-8.457, 5.255, -16.268], [-5.811, 0.308, -16.264], [-4.428, 3.942, -16.21], [-3.478, 5.816, -14.228], [-5.178, 2.134, -14.255], [-7.758, 1.048, -14.24], [-2.5, 2.944, -14.183], [-11.841, 2.008, -14.204], [-6.453, 4.619, -14.227], [-9.357, 3.49, -14.207], [-12.891, 4.737, -14.2], [-6.415, 1.559, -11.911], [-10.815, 1.324, -11.879], [-2.094, 1.829, -11.735], [-0.066, 0.178, -11.497], [-4.2, 0.297, -11.48], [-8.682, 4.695, -9.944], [-10.703, 3.04, -9.816], [-4.35, 4.584, -9.67], [-6.641, 3.153, -9.698], [-12.938, 4.558, -9.607], [-2.153, 3.182, -9.475], [-8.671, 5.997, -7.667], [-6.535, 1.535, -7.59], [-10.763, 1.553, -7.586], [-4.382, 0.039, -7.526], [-12.898, 0.052, -7.512], [-2.164, 1.486, -7.507], [0.0, 4.586, -5.405], [-8.647, 4.586, -5.405], [-4.324, 4.586, -5.405], [-10.809, 3.057, -5.405], [-6.486, 3.057, -5.405], [-2.162, 3.057, -5.405], [-10.809, 1.529, -3.243], [-6.486, 1.529, -3.243], [-2.162, 1.529, -3.243], [-8.647, 0.0, -3.243], [-4.324, 0.0, -3.243], [0.0, 0.0, -3.243], [-8.647, 4.586, -1.081], [-4.324, 4.586, -1.081], [0.0, 4.586, -1.081], [-6.486, 3.057, -1.081], [-2.162, 3.057, -1.081], [-10.809, 3.057, -1.081], [-6.486, 1.529, 1.081], [-2.162, 1.529, 1.081], [-10.809, 1.529, 1.081], [-4.324, 0.0, 1.081], [0.0, 0.0, 1.081], [-8.647, 0.0, 1.081], [-4.324, 4.586, 3.243], [0.0, 4.586, 3.243], [-8.647, 4.586, 3.243], [-2.162, 3.057, 3.243], [-10.809, 3.057, 3.243], [-6.486, 3.057, 3.243], [-2.162, 1.529, 5.405], [-10.809, 1.529, 5.405], [-6.486, 1.529, 5.405], [0.0, 0.0, 5.405], [-8.647, 0.0, 5.405], [-4.324, 0.0, 5.405], [-4.31, 4.542, 7.532], [-8.639, 4.57, 7.548], [-10.836, 3.073, 7.553], [-0.022, 4.589, 7.581], [-6.492, 3.017, 7.602], [-2.128, 2.977, 7.642], [-4.33, 0.412, 9.176], [-8.452, 0.19, 9.503], [-10.812, 1.434, 9.649], [-0.171, 0.068, 9.697], [-6.428, 1.727, 9.882], [-2.208, 1.652, 9.916], [-10.805, 3.289, 11.42], [-8.728, 4.82, 11.783], [-0.13, 4.441, 11.82], [-6.97, 1.445, 14.01], [-3.635, 2.274, 14.052], [-5.207, 4.974, 14.084], [-9.463, 6.004, 14.088], [-10.506, 2.504, 14.162], [-11.903, 5.002, 14.2], [-7.959, 3.929, 14.195], [-0.542, 1.146, 14.196], [-1.342, 3.935, 14.218], [-6.026, 3.138, 16.112], [-4.71, 0.69, 16.12], [-11.209, 0.654, 16.172], [-7.328, 5.64, 16.179], [-3.404, 4.305, 16.209], [-12.538, 3.089, 16.226], [-9.927, 4.379, 16.195], [-8.63, 1.942, 16.183], [-2.132, 1.897, 16.284], [-0.828, 5.542, 16.336], [-5.382, 4.973, 18.164], [-6.66, 1.318, 18.171], [-7.96, 3.759, 18.166], [-4.107, 2.513, 18.193], [-9.262, 0.089, 18.184], [-10.56, 2.512, 18.204], [-2.813, 0.05, 18.193], [-11.835, 4.951, 18.216], [-0.165, 1.294, 18.241], [-1.491, 3.723, 18.243], [-9.901, 4.358, 20.207], [-8.608, 1.917, 20.206], [-7.317, 5.585, 20.188], [-12.504, 3.122, 20.212], [-11.188, 0.677, 20.221], [-3.449, 4.352, 20.211], [-2.153, 1.894, 20.216], [-0.832, 5.57, 20.194], [-6.031, 3.139, 20.222], [-4.739, 0.684, 20.222], [-9.254, 0.08, 22.262], [-7.963, 3.751, 22.264], [-6.675, 1.303, 22.26], [-11.859, 4.963, 22.264], [-10.555, 2.522, 22.26], [-2.786, 0.066, 22.263], [-1.488, 3.734, 22.256], [-0.189, 1.286, 22.254], [-5.383, 4.967, 22.268], [-4.085, 2.514, 22.258], [-9.91, 4.36, 24.292], [-8.609, 1.918, 24.314], [-7.322, 5.588, 24.321], [-12.515, 3.121, 24.31], [-11.208, 0.687, 24.32], [-3.428, 4.344, 24.304], [-2.138, 1.894, 24.311], [-0.838, 5.568, 24.305], [-6.017, 3.138, 24.324], [-4.73, 0.684, 24.325]]}}], "notes_on_the_results": {"notes": ["in cells 1, 2 and 3 the two interfaces together are rich in the semiconductor's anions, as the search could choose among a face's endings and add atoms; a real contact with fewer to draw on could have another barrier", "in 1 of its 4 cells the two crystals have mixed, so the interface isn't abrupt: the barrier there is that of the mixed layer found, and not of the contact's own crystal and face, and the interface energy includes the heat of that reaction, as far as this thin cell and short search let it go", "the search could add or remove atoms at the chemical potentials given, as if from a reservoir, and the interface energy includes what that gained; had the two crystals been their only source, with pure elements left over, the same cells would give 1.45 J/m², or less if those elements reacted in turn", "the calculated gap is 0.2 to 0.4 eV narrower than the measured one"]}, "run_times": ["structure search with the learned potential PET-MAD, 5 runs (94 to 197 atoms): 623 to 1,185 s each on 16 vCPUs (AMD EPYC).", "r²SCAN relaxation in our DFT code, 2 runs (94 to 155 atoms): 76 to 310 s each on 16 vCPUs (AMD EPYC).", "r²SCAN single point in our DFT code (94 atoms): 387 s on 16 vCPUs (AMD EPYC).", "r²SCAN relaxation in our DFT code, 2 runs (180 to 186 atoms): 132 to 331 s each on 60 vCPUs (AMD EPYC).", "r²SCAN single point in our DFT code, 2 runs (180 to 186 atoms): 116 to 215 s each on 60 vCPUs (AMD EPYC).", "r²SCAN single point in our DFT code (155 atoms): 186 s on 16 vCPUs (Intel Xeon)."]}